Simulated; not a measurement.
{"formula": "ZnMnF4", "space_group": "C2/c", "property": "refractive index and optical absorption", "method": {"name": "r²SCAN+U by independent particles, moved to HSE06's gap, without excitons, local fields, phonons or spin–orbit coupling", "program": "dft", "known_error": "We have no test on magnets, and in our tests on 54 other crystals with direct gaps over 1.2 eV, it missed the refractive index measured below the gap by 3% on average."}, "notes": ["In a magnet one shift for all transitions is crude, and those within an ion's own shell, which colour many such crystals, are missing.", "The onsets share the error of HSE06's gap. We have no test on such salts of divalent manganese, and in our tests on ten ionic halides without moments, to which it gave 4 to 6 eV, HSE06 was 1.1 to 2.6 eV narrower than the measured band gap.", "The remaining notes are on the crystal's structure and ground state.", "In our tests on five chlorides and bromides, the gap in r²SCAN with a U was up to 1.5 eV too narrow. We have tested no fluoride, whose gap may be several eV too narrow.", "r²SCAN+U can choose the wrong magnetic order, or give one to a crystal that really has none."], "structure": {"cell": {"a": 11.103, "b": 5.286, "c": 5.118, "beta": 112.08}, "sites": [["Zn", "4e", 0, 0.2046, 0.25], ["Mn", "4c", 0.25, 0.25, 0], ["F", "8f", 0.1116, 0.0738, 0.6484], ["F", "8f", 0.1366, 0.4216, 0.2167]], "relaxed_in": "r²SCAN+U (U = 1.7 eV on Mn)", "starting_structure": "a calculated one from the Alexandria database"}, "values": {"refractive_index_at_long_wavelengths": 1.53, "electronic_permittivity": 2.35, "refractive_index_at_589_nm": 1.55, "refractive_index_at_589_nm_by_polarisation": {"along b": 1.54, "at 10° from c": 1.54, "nearly perpendicular to the bc plane": 1.55}, "birefringence_at_long_wavelengths": 0.014, "birefringence_at_589_nm": 0.014, "abbe_number": 72, "onset_of_direct_absorption_at_1_per_μm_eV": 5.89, "onset_above_band_gap_eV": 1.3, "onset_of_direct_absorption_at_10_per_μm_eV": 7.51, "direct_absorption_at_589_nm_per_μm": 0, "efficiency_of_an_ideal_solar_cell_0.5_μm_thick_by_direct_absorption_percent": 0.0}, "ground_state": {"method": "r²SCAN+U", "program": "dft", "energy_above_hull_meV_per_atom": 50, "magnetic_order": "antiferromagnetic"}, "notes_on_the_results": {"notes": ["Every transition is moved up by 1.23 eV, which makes the least direct gap 4.82 eV, as in HSE06. The band gap in HSE06 is 4.59 eV, and without phonons nothing is absorbed between the two.", "The transition across r²SCAN+U's least direct gap, at Γ, is forbidden or nearly so: its Kane energy 2|p|²/m is under 0.01 eV. The first transition at that point whose mean Kane energy is 1 eV or more lies 2.24 eV higher.", "Direct absorption that is under 1 per μm, but can still matter in a thick piece, begins at the least direct gap of 4.82 eV.", "Some polarisation reaches 1 per μm at 5.71 eV, and at 6.07 eV all of them do, a spread of 0.36 eV. The first polarisation lies at 50° from c and the last at 27° from a, 89° apart.", "The remaining notes are on the crystal's structure and ground state.", "Another structure of this formula, one from Alexandria in space group P2_1/c, lies 47 meV per atom below the crystal."]}, "run_times": {"this_property": ["HSE06 single point with band energies (12 atoms, 48 k-points, bands at 3 k-points, spin-polarised): 25 s on 16 vCPUs (AMD EPYC).", "r²SCAN+U single point with independent-particle optics (12 atoms, 294 k-points, 98 bands, k·p interpolation between the k-points, spin-polarised): 72 s on 16 vCPUs (AMD EPYC).", "r²SCAN+U single point with independent-particle optics (12 atoms, 294 k-points, 1 k-point for the optics, 30 empty bands, spin-polarised): 45 s on 16 vCPUs (AMD EPYC).", "Together these used 38 vCPU-minutes."]}}